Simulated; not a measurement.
{"formula": "LaSc2O2N", "space_group": "P-3m1", "property": "band gap", "method": {"name": "HSE06, without phonons or spin–orbit coupling", "program": "dft", "known_error": "In our tests HSE06 closed several narrow gaps, of up to 0.3 eV, and an optical one of 0.75 eV. A zero can also be false where the real crystal has a lower symmetry."}, "notes": ["The calculation keeps the crystal's symmetry, so it could miss a gap that needs orbitals or charges to order, or atoms to pair."], "structure": {"cell": {"a": 3.234, "c": 8.541}, "sites": [["La", "1a", 0, 0, 0], ["Sc", "2d", "1/3", "2/3", 0.3509], ["O", "2d", "1/3", "2/3", 0.783], ["N", "1b", 0, 0, 0.5]], "relaxed_in": "r²SCAN", "starting_structure": "a calculated one from the Open Quantum Materials Database"}, "values": {"band_gap_eV": 0.0}, "ground_state": {"method": "r²SCAN", "program": "dft", "energy_above_hull_meV_per_atom": 55, "band_gap_eV": 0.0, "magnetic_order": "none"}, "run_times": {"this_property": ["HSE06 single point with band energies (6 atoms, 243 k-points, bands at 5 k-points): 10 s on 16 vCPUs (Intel Xeon)."]}}